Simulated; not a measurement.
{"formula": "IrAsP", "space_group": "P2_1", "property": "Mössbauer parameters", "of": {"nucleus": "193Ir"}, "method": {"name": "r²SCAN", "program": "dft", "known_error": "These runs use's own PAW data, which differ from the ground state's."}, "notes": ["Spin–orbit coupling is left out, which can move the gradients at and beside Ir. In our tests it moved some heavy elements' by next to nothing, and Bi's in Bi₂Se₃ by over half."], "values": {"sites": {"Ir1": {"isomer_shift_mm_per_s": 0.16, "quadrupole_splitting_mm_per_s": 3.3, "Vzz_1e21_V_per_m2": 19.8, "asymmetry": 0.73, "Vzz_axis": "at 88° to its shortest bond (to P)"}, "Ir2": {"isomer_shift_mm_per_s": 0.07, "quadrupole_splitting_mm_per_s": 3.03, "Vzz_1e21_V_per_m2": 18.3, "asymmetry": 0.68, "Vzz_axis": "at 58° to its shortest bond (to P)"}}, "mean_isomer_shift_mm_per_s": 0.12}, "structure": {"cell": {"a": 5.934, "b": 5.947, "c": 6.034, "beta": 112.25}, "sites": [["Ir", "2a", 0.2196, 0, 0.4676], ["Ir", "2a", 0.2365, 0.5015, 0.9501], ["As", "2a", 0.1643, 0.8801, 0.0631], ["As", "2a", 0.3416, 0.3832, 0.3805], ["P", "2a", 0.162, 0.6332, 0.5663], ["P", "2a", 0.3464, 0.1274, 0.8761]], "relaxed_in": "r²SCAN", "starting_structure": "a calculated one from the Alexandria database"}, "ground_state": {"method": "r²SCAN", "program": "dft", "energy_above_hull_meV_per_atom": 37, "magnetic_order": "none"}, "notes_on_the_results": {"notes": ["The parameters are for atoms at rest. Velocities are for the γ ray of 73 keV. The splitting has the sign of eQVzz, for the ground level's tabulated quadrupole moment Q of +751 mb (Stone, IAEA, INDC(NDS)-0833, 2021). A site's number counts its element's sites in the structure's order.", "By Löwdin's projections in the DFT code, Ir1's d orbitals hold 7.95 electrons, and dxy + dx²−y² − (dxz + dyz)/2 − dz² is +0.08, with z along the axis of Vzz; Ir2's d orbitals hold 7.95 electrons, and dxy + dx²−y² − (dxz + dyz)/2 − dz² is +0.08, with z along the axis of Vzz. These counts move charge from anions to cations, so they compare only between sites with like neighbours, and to about 0.03 electron. A positive imbalance makes Vzz more positive, but uneven p orbitals, which aren't counted, often outweigh it.", "The isomer shift is against Ir metal, from the density at the nucleus by a straight line that is fitted to the measured shifts of 7 sites. So few sites make the known error itself unsure, and five of them are complex ions, which we calculated in salts of our own choice.", "The remaining notes are on the crystal's structure and ground state.", "The crystal lies 37 meV per atom above another structure of this formula, one from Alexandria in space group P2_1/c.", "At its size, the gap in r²SCAN is typically 20 to 40% too narrow, by our tests, and can be under half the real one."]}, "run_times": {"this_property": ["r²SCAN single point with electric field gradients (12 atoms, 192 k-points): 53 s on 4 vCPUs (Intel Xeon).", "r²SCAN single point (12 atoms, 192 k-points): 45 s on 4 vCPUs (AMD EPYC).", "Together these used 6.5 vCPU-minutes."]}}